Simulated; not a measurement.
{"formula": "TaNi2Pt5", "space_group": "Pbam", "property": "electric field gradients and quadrupole couplings", "method": {"name": "r²SCAN", "program": "our DFT code", "known_error": "These runs use our DFT code's usual PAW data, as the ground state did."}, "notes": ["The gradients are for atoms at rest. Vzz is the tensor's principal value of largest size. A coupling is the size of eQVzz/h, for the isotope's tabulated quadrupole moment Q (Stone, IAEA, INDC(NDS)-0833, 2021). A site's number counts its element's sites in the structure's order.", "Spin–orbit coupling is left out, which can move the gradients at and beside Ta and Pt. In our tests it moved some heavy elements' by next to nothing, and Bi's in Bi₂Se₃ by over half.", "The gradients are those of the magnetic state, whose order, uneven filling of the orbitals or slight distortion can give a site a gradient or an asymmetry that the structure's symmetry forbids. Where it makes a site's atoms differ, the largest is given. An NQR line leaves out the hyperfine field of that order, which would split it.", "The remaining notes are on the crystal's structure and ground state.", "r²SCAN can give a metal moments that are too large, or that the real one lacks, and can choose the wrong order."], "caution": "Some of these results are doubtful; see the notes after them.", "values": {"sites": {"Ta": {"Vzz_1e21_V_per_m2": -13.9, "asymmetry": 0.59, "isotope": "181Ta", "quadrupole_coupling_size_MHz": 1063, "highest_NQR_line_MHz": 219}, "Ni": {"Vzz_1e21_V_per_m2": 1.52, "asymmetry": 0.76, "isotope": "61Ni", "quadrupole_coupling_size_MHz": 5.95, "highest_NQR_line_MHz": 3.25}, "Pt1": {"Vzz_1e21_V_per_m2": 11.0, "asymmetry": 0.21, "Vzz_axis": "at 50° to its shortest bond (to Ni)"}, "Pt2": {"Vzz_1e21_V_per_m2": 7.38, "asymmetry": 0.48, "Vzz_axis": "towards a neighbouring Pt"}, "Pt3": {"Vzz_1e21_V_per_m2": 5.17, "asymmetry": 0.31, "Vzz_axis": "at 54° to its shortest bond (to Ni)"}}}, "structure": {"cell": {"a": 5.46, "b": 10.981, "c": 3.85}, "sites": [["Ta", "2a", 0, 0, 0], ["Ni", "4h", 0.2453, 0.3761, 0.5], ["Pt", "2c", 0, 0.5, 0], ["Pt", "4g", 0.0124, 0.7588, 0], ["Pt", "4h", 0.2456, 0.1196, 0.5]], "relaxed_in": "r²SCAN", "starting_structure": "a calculated one from the Alexandria database"}, "ground_state": {"method": "r²SCAN", "program": "our DFT code", "energy_above_hull_meV_per_atom": 58, "magnetic_order": "antiferromagnetic"}, "notes_on_the_results": {"notes": ["At Pt2, a coarser mesh of k-points changes the gradient by 5%.", "By Löwdin's projections in our DFT code, Pt1's d orbitals hold 8.96 electrons, and dxy + dx²−y² − (dxz + dyz)/2 − dz² is +0.04, with z along the axis of Vzz; Pt2's d orbitals hold 9.00 electrons, and dxy + dx²−y² − (dxz + dyz)/2 − dz² is +0.03, with z along the axis of Vzz; Pt3's d orbitals hold 8.94 electrons, and dxy + dx²−y² − (dxz + dyz)/2 − dz² is −0.04, with z along the axis of Vzz. These counts move charge from anions to cations, so they compare only between sites with like neighbours, and to about 0.03 electron. A positive imbalance makes Vzz more positive, but uneven p orbitals, which aren't counted, often outweigh it.", "The gradient at Pt1, Pt2 and Pt3 is what is left of large parts that cancel.", "The gradient at Ni is less sure than the known error says. In our repeats of gradients over 0.3 × 10²¹ V/m² that passed our other checks, our DFT code's and VASP's sizes differed by over a quarter at 17 of 48 sites of Ni, against 4% of the sites of most other elements.", "At Ta and Ni, a coarser mesh of k-points may change the gradient by up to a quarter, or by 0.04 × 10²¹ V/m² where it is small.", "We haven't compared a gradient at Pt1, Pt2 and Pt3 with measurement, so the known error doesn't cover it."]}, "run_times": {"this_property": ["Our DFT code, r²SCAN single point with electric field gradients (32 atoms, 210 k-points, spin-polarised): 5.5 min on 16 vCPUs (Intel Xeon).", "Our DFT code, r²SCAN single point with electric field gradients on a coarser k-mesh as a check (32 atoms, 108 k-points, spin-polarised): 88 s on 16 vCPUs (Intel Xeon).", "Our DFT code, r²SCAN single point (32 atoms, 210 k-points, spin-polarised): 4.6 min on 16 vCPUs (Intel Xeon).", "Together these used 3.1 vCPU-hours."]}}